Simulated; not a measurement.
{"formula": "BaNbO3", "space_group": "Pm-3m", "property": "Raman spectrum", "method": {"name": "harmonic modes at Γ, from force constants by perturbation theory in r²SCAN", "program": "The DFT code, with our own scripts for the modes and their symmetries", "known_error": "In our tests on 8 metals, half of 23 measured Raman lines were met within 2.1%, but three were 13 to 15% off."}, "notes": ["The k-points can move a metal's low modes far: in our tests a denser mesh raised one by half in one metal, and made a large imaginary one real in another."], "structure": {"cell": {"a": 4.1}, "sites": [["Ba", "1a", 0, 0, 0], ["Nb", "1b", 0.5, 0.5, 0.5], ["O", "3c", 0, 0.5, 0.5]], "relaxed_in": "r²SCAN", "starting_structure": "a calculated one from the Materials Project"}, "values": {"lines_allowed_by_symmetry": 0, "strongest_line_cm-1": null, "strongest_line_percent_of_area": null, "strongest_line_efficiency_1e-9_per_cm_per_sr": 0, "total_efficiency_1e-9_per_cm_per_sr": 0, "lines": [], "optical_modes_by_where_symmetry_allows_them": {"infrared": "3T1u", "neither Raman nor infrared": "T2u"}}, "ground_state": {"method": "r²SCAN", "program": "dft", "energy_above_hull_meV_per_atom": 0, "magnetic_order": "none"}, "notes_on_the_results": {"notes": ["There is no first-order Raman line. Weaker scattering by pairs of phonons isn't calculated.", "A separate calculation of its harmonic spectrum, by frozen waves, found no imaginary mode at its own wavevectors."]}, "run_times": {"this_property": ["r²SCAN DFPT Γ-point phonons with their ground state (5 atoms, 1,372 k-points): 93 s on 16 vCPUs (Intel Xeon)."]}}